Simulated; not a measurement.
{"formula": "Co4B3", "space_group": "C2/c", "property": "magnetic moments under pressure", "method": {"name": "r²SCAN, from cells of slightly less and more volume with the shape and atoms relaxed, at 0 K", "program": "dft", "known_error": "In our tests of r²SCAN on three strongly magnetic metals, the net moment's fall with pressure was within 12% of the measured one in two of them, but three times too small in YFe₂, and in 29 crystals whose d ln m/d ln V was 1 or more, another meta-GGA found no magnetic order in half, and typically differed by a factor of two in the rest."}, "notes": ["The remaining notes are on the crystal's structure and ground state.", "r²SCAN puts the magnetic metals Cr, Fe and Co too low in energy beside many of their compounds, so one that has been made can seem unstable, most of all where that element is among its competing phases.", "r²SCAN can give a metal moments that are too large, or that the real one lacks, and can choose the wrong order."], "values": {"log_moment_slope_with_log_volume": 1.69, "hydrostatic_bulk_modulus_GPa": 260}, "structure": {"cell": {"a": 6.267, "b": 4.954, "c": 7.533, "beta": 99.57}, "sites": [["Co", "8f", 0.0481, 0.2449, 0.4807], ["Co", "8f", 0.2082, 0.4203, 0.7839], ["B", "4e", 0, 0.918, 0.25], ["B", "8f", 0.2375, 0.0831, 0.9442]], "relaxed_in": "r²SCAN", "starting_structure": "a calculated one from the Open Quantum Materials Database"}, "ground_state": {"method": "r²SCAN", "program": "dft", "energy_above_hull_meV_per_atom": 76, "magnetic_order": "antiferromagnetic"}, "notes_on_the_results": {"notes": ["With 2% less and more volume (steps of 0.02 in ln V), and the shape and atoms relaxed, in the same magnetic order, the pressure changes by +5.45 and −4.96 GPa, which is a bulk modulus of 260 GPa. Each 1% of volume changes a by 0.29%, b by 0.36% and c by 0.34%, and the angles too.", "The integral of the spin density's size, which is 0.60 μB per atom, changes by −3.41% when squeezed and by +3.36% when stretched, so d ln m/d ln V is 1.69.", "The remaining notes are on the crystal's structure and ground state.", "Against the structure on which the magnetic orders were first compared, the lowest one's relaxation shifts atoms by up to 0.06 Å."]}, "run_times": {"this_property": ["r²SCAN relaxation in a fixed cell, 7 runs (28 atoms, 360 k-points, spin-polarised): from 73 s (1 step) to 2.9 min (4 steps) on 16 vCPUs (AMD EPYC), summing to 16 min."]}}